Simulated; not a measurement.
{"what": "The least recoil energy that knocks MoF off a surface, as in sputtering and in the ion step of plasma atomic layer etching", "surface": "a monolayer of MoS₂, then modified (S replaced by F: 4 in the cell, or 2.9 per nm²)", "kick": "It's given to the group MoF, led by its Mo, with ligands that it shared with its neighbours, along the outward normal. All its atoms get the same velocity, whereas a real collision usually hits one. Of a recoil of the Mo alone, only 83% would be the motion of the group as a whole, so its threshold could be quite different.", "series": "Other records change the material, its ending, the modifier, its coverage, the kicked atoms or the angle.", "method": "Born–Oppenheimer molecular dynamics in plane-wave PAW DFT, with r²SCAN in VASP, a cutoff of 400 eV and no dipole correction. It has Γ alone, Gaussian smearing of 0.08 eV, whose free energy it follows, and the PAW files F, Mo and S.", "search": "The kicked atoms are given one common velocity, and the rest start still, at 0 K. Velocity Verlet moves them on VASP's forces, with no thermostat and a time step that keeps each move under about 0.1 Å. As bonds stretch, the electrons are solved again from spin-polarised starts, and a lower state is taken. A trial near the threshold then goes back to about where that state became the lower. The energy that it still gains is added to the outward motion of the kicked atoms and their ligands. A trial ends once the leading atom has turned back, or has come clear, with whatever it carries, by 2.5 Å more than the covalent radii's sum and at least 4 Å, or by 0.8 Å less once it's over the whole slab and pulled by under 0.2 eV/Å. One that does neither in 1.6 ps or 700 steps, or that nears the slab's next image, counts as not leaving. One that is clear counts as leaving if it has energy to spare. That is its kinetic energy along the normal, less the binding that remains and the numerical drift of the total energy, of which a hot molecule, or one with atoms that weren't kicked, is charged only its rise's share. The binding comes from the slab and the fragment calculated apart, each neutral and as it stands. Kicks are tried until one that takes it off and one that doesn't lie within 6%. That assumes that a stronger kick never does less, which can fail where the atom runs into others or can take them with it. Where that seemed likely, a weaker kick was tried too.", "limits": "This is one site and one direction, and counts only the first flight. What leaves is taken to be neutral, and the electrons stay in their lowest state that was found. Their total spin is free to change, which a real flight may be too quick for, and would then cost more. There are no vibrations, which would spread the threshold, and no spin–orbit coupling, which would lower it for a heavy open-shell atom. It isn't the ion energy at which sputtering begins, since an ion passes on only part of its energy, and that has to be turned outwards.", "check_against_measurements": "Three thresholds in r²SCAN were checked against electron-beam damage. A threshold's largest part is the energy to free an atom, which was checked by 24 elements' cohesive energies, without zero-point or spin–orbit terms. In r²SCAN those are a mean of 0.36 eV (6%) off, and the differences between elements 0.51 eV (25%), of which 94% have the right sign. The three thresholds meet the marks that were set beforehand, and those differences miss theirs, of 20%. Neither check has a surface of this sort, so it's unchecked.", "slab": "Mo₁₆F₄S₂₈, over 140 Å². The sheet has the bulk crystal's lattice, and hangs free. The modified layer is the lowest, in r²SCAN+rVV10 in our DFT code, of those that learned potentials proposed after 11,507 trial structures. A plasma leaves a layer that is less ordered, and often thicker. Its lattice is r²SCAN+rVV10's, from our DFT code. Its free atoms were relaxed in r²SCAN in VASP, to a largest force of 0.04 eV/Å.", "threshold_in_r²SCAN": {"eV": 13.9, "between_eV": [13.84, 14.24], "found": "where the spare energy vanishes, by interpolation", "the_Mo_leaves_just_above_it_as": "MoF", "ratio_to_the_frozen_removal_energy": 1.25}, "the_kicked_atoms": {"about": "In r²SCAN, before the kick. Bonds are judged by distance, up to 1.25 times the covalent radii's sum, but none is counted between a compound's cations, and only one for an H on a non-metal. Bader's charges scatter by about 0.1 e between like atoms.", "kicked_mass_Da": 114.9, "depth_of_the_Mo_under_the_highest_atom_Å": 1.53, "bonds_to_the_rest_Å": {"Mo–S": [2.4, 2.4, 2.4, 2.41, 2.42], "F–Mo": [2.08]}, "bonds_within_the_group_Å": {"Mo–F": [2.17]}, "in_the_way": "Going straight, a kicked Mo would pass 1.85 Å from S 32. They're 2.40 Å apart at rest, and their covalent radii sum to 2.59. So it probably has to squeeze past, and the threshold may not be a measure of its bonds alone.", "Bader_charges_e": {"the_kicked_Mo": 1.19, "the_whole_group": 0.53, "mean_of_the_atoms_that_hold_it": {"Mo": 1.33, "S": -0.56}}, "the_slab's_gap_on_these_k_points_eV": 0.55}, "frozen_removal_energy": {"about": "The energy to take the kicked atoms far away with every atom frozen, theirs and the slab's, as single points on the r²SCAN structure. The slab and the free atoms are each neutral, and each the lowest that a few starting spins led to. The other methods start from r²SCAN's electronic states, and only rVV10 has long-range dispersion. Nothing relaxes, so it's more than a desorption energy.", "eV": {"r²SCAN": 11.1, "r²SCAN+rVV10": 11.52, "PBEsol": 12.66, "RPBE": 10.19, "HSE06": 10.78}, "the_methods": "agree that it costs energy", "spread_eV": 2.48, "spread_%_of_r²SCAN's": 22.3, "moments_in_r²SCAN_μB": {"free MoF": 5, "the slab that is left": 3.0}}, "trials_in_r²SCAN": [{"kick_eV": 12.76, "outcome": "the Mo turned back", "after_fs": 332, "steps_calculated": 114, "highest_rise_of_the_group's_centre_Å": 4.8, "gained_by_changes_of_spin_state_eV": 0.06, "drift_of_the_total_energy_%_of_the_kick": 0.6}, {"kick_eV": 13.84, "outcome": "MoF comes clear, but would fall back", "after_fs": 358, "steps_calculated": 125, "highest_rise_of_the_group's_centre_Å": 5.89, "kinetic_energy_along_the_normal_eV": 0.13, "binding_that_remains_eV": 0.15, "spare_eV": -0.02, "gained_by_changes_of_spin_state_eV": 0.05, "drift_of_the_total_energy_%_of_the_kick": 0.1}, {"kick_eV": 14.24, "outcome": "MoF leaves", "after_fs": 283, "steps_calculated": 103, "highest_rise_of_the_group's_centre_Å": 5.85, "kinetic_energy_along_the_normal_eV": 0.56, "binding_that_remains_eV": 0.17, "spare_eV": 0.35, "gained_by_changes_of_spin_state_eV": 0.07, "drift_of_the_total_energy_%_of_the_kick": 0.4}, {"kick_eV": 15.01, "outcome": "MoF leaves", "after_fs": 251, "steps_calculated": 96, "highest_rise_of_the_group's_centre_Å": 5.86, "kinetic_energy_along_the_normal_eV": 0.96, "binding_that_remains_eV": 0.17, "spare_eV": 0.77, "gained_by_changes_of_spin_state_eV": 0.05, "drift_of_the_total_energy_%_of_the_kick": 0.1}, {"kick_eV": 15.84, "outcome": "MoF leaves", "after_fs": 243, "steps_calculated": 95, "highest_rise_of_the_group's_centre_Å": 5.99, "kinetic_energy_along_the_normal_eV": 1.13, "binding_that_remains_eV": 0.17, "spare_eV": 0.94, "gained_by_changes_of_spin_state_eV": 0.06, "drift_of_the_total_energy_%_of_the_kick": 0.2}], "the_slowest_flight_that_left": {"about": "In r²SCAN, after the kick of 14.24 eV. The rise, the kinetic energy and the pull are along the normal, for the centre of mass of the kicked atoms with any ligands that hung on them, less any that have broken away. Their moment is that within the PAW spheres, which hold only part of it.", "columns": ["fs", "rise_Å", "kinetic_energy_eV", "the_cell's_potential_energy_eV", "pull_back_eV_per_Å", "moment_μB"], "rows": [[10.66, 0.5, 11.35, 2.71, 10.07, 0.03], [24.28, 1.02, 6.49, 5.22, 6.25, 1.49], [40.89, 1.52, 5.04, 6.68, 0.93, 2.34], [59.12, 2.04, 4.77, 8.19, 0.53, 2.63], [78.47, 2.58, 4.34, 7.86, 1.1, 2.73], [94.81, 3.01, 3.79, 7.7, 1.38, 2.55], [117.69, 3.55, 2.94, 9.13, 1.76, 2.86], [142.1, 4.06, 2.19, 10.15, 1.82, 3.56], [168.25, 4.51, 1.44, 10.76, 1.33, 3.76], [204.14, 5.01, 0.92, 10.23, 0.77, 3.88], [249.91, 5.52, 0.63, 11.11, 0.32, 4.0]], "hardest_pull_eV_per_Å": 10.82, "at_a_rise_of_Å": 0.68, "as_MoF_comes_clear": {"angle_from_the_normal_deg": 39, "kinetic_energy_of_its_sideways_motion_eV": 0.37, "kinetic_energy_of_its_rotation_and_vibration_eV": 0.19, "kinetic_energy_of_the_slab_eV": 2.23, "largest_move_of_an_atom_of_the_slab_Å": 0.69}}, "tests_of_the_method": {"The frozen removal energy in r²SCAN on a shifted 2×2 mesh": {"eV": 10.97, "difference_eV": -0.13, "difference_%": -1.2}, "The whole search in PBEsol, on the slab relaxed in it at the same lattice": {"eV": 16.9, "difference_eV": 3.03, "difference_%": 21.9, "between_eV": [16.83, 17.76]}, "The whole search in RPBE, on the slab relaxed in it at the same lattice": {"eV": 12.9, "difference_eV": -0.97, "difference_%": -7.0, "between_eV": [12.77, 13.47]}}, "structure": {"about": "In Å, with atoms counted from 0.", "cell": [[12.693, 0.0, 0.0], [-6.346, 10.992, 0.0], [0.0, 0.0, 17.1]], "symbols": ["S", "S", "S", "S", "S", "S", "S", "S", "S", "S", "S", "S", "S", "S", "S", "S", "Mo", "Mo", "Mo", "Mo", "Mo", "Mo", "Mo", "Mo", "Mo", "Mo", "Mo", "Mo", "Mo", "Mo", "Mo", "Mo", "S", "S", "S", "S", "S", "S", "S", "S", "S", "S", "S", "F", "F", "F", "S", "F"], "positions": [[1.574, 0.928, 2.048], [0.066, 3.707, 2.04], [-1.662, 6.45, 1.927], [-3.186, 9.16, 2.026], [4.7, 0.928, 2.046], [3.166, 3.681, 2.009], [1.577, 6.321, 2.079], [-0.024, 9.173, 2.0], [7.929, 0.891, 2.036], [6.41, 3.633, 1.916], [4.76, 6.532, 1.929], [3.166, 9.122, 2.052], [11.133, 0.904, 2.043], [9.516, 3.658, 1.964], [7.92, 6.415, 1.971], [6.323, 9.17, 2.025], [-0.008, 1.858, 3.588], [-1.615, 4.646, 3.475], [-3.2, 7.316, 3.532], [-4.783, 10.059, 3.596], [3.134, 1.87, 3.613], [1.674, 4.49, 3.633], [-0.09, 7.273, 3.442], [-1.612, 10.077, 3.594], [6.324, 1.849, 3.561], [4.822, 4.667, 3.359], [3.2, 7.265, 3.573], [1.575, 10.044, 3.591], [9.529, 1.845, 3.573], [7.937, 4.57, 3.498], [6.352, 7.323, 3.521], [4.747, 10.058, 3.616], [1.554, 0.91, 5.14], [-1.579, 6.385, 5.096], [-3.197, 9.113, 5.129], [-0.006, 9.049, 5.09], [7.919, 0.921, 5.121], [6.268, 3.728, 5.039], [4.794, 6.328, 5.08], [11.105, 0.937, 5.143], [9.533, 3.707, 5.082], [4.745, 0.949, 5.142], [3.141, 9.087, 5.144], [1.981, 6.066, 4.99], [7.922, 6.354, 4.79], [-0.011, 3.624, 4.852], [-0.007, -1.896, 5.141], [2.713, 3.412, 5.073]], "held_atoms": [], "kicked_atoms": [20, 47], "direction_of_the_kick": [0, 0, 1], "moves_of_over_0.2_Å_by_the_end_of_the_trial_at_14.24_eV": {"S 0": [-0.04, -0.14, 0.22], "S 2": [0.05, 0.04, 0.55], "S 3": [0.02, 0.04, 0.34], "S 4": [-0.08, 0.07, 0.48], "S 5": [0.01, -0.03, 0.3], "S 6": [0.04, 0.19, 0.26], "S 7": [0.12, -0.06, 0.38], "S 8": [-0.02, 0.03, 0.36], "S 9": [-0.03, 0.08, 0.43], "S 10": [0.02, 0.06, 0.55], "S 11": [-0.06, 0.03, 0.45], "S 12": [-0.14, -0.11, 0.27], "S 13": [-0.06, 0.11, 0.53], "S 14": [-0.01, 0.01, 0.56], "S 15": [-0.08, -0.05, 0.44], "Mo 17": [0.07, -0.02, 0.51], "Mo 18": [0.02, 0.11, 0.46], "Mo 19": [-0.07, 0.05, 0.31], "Mo 20": [-0.04, -0.71, 5.81], "Mo 22": [0.08, 0.03, 0.51], "Mo 23": [0.12, 0.08, 0.26], "Mo 24": [0.04, 0.01, 0.34], "Mo 25": [-0.14, 0.02, 0.41], "Mo 26": [-0.08, 0.12, 0.53], "Mo 27": [0.03, 0.05, 0.43], "Mo 28": [-0.01, 0.06, 0.37], "Mo 29": [-0.02, 0.05, 0.61], "Mo 30": [0.02, 0.02, 0.55], "Mo 31": [-0.1, -0.01, 0.44], "S 32": [-0.17, 0.12, 0.22], "S 33": [0.01, 0.05, 0.47], "S 34": [0.06, 0.28, 0.27], "S 35": [-0.05, 0.16, 0.43], "S 36": [0.06, 0.08, 0.39], "S 37": [-0.11, 0.01, 0.37], "S 38": [-0.07, 0.0, 0.49], "S 39": [0.05, 0.09, 0.26], "S 40": [0.04, -0.01, 0.49], "S 41": [0.2, -0.04, 0.35], "S 42": [-0.06, 0.1, 0.55], "F 43": [-0.56, 0.34, 0.22], "F 44": [0.06, 0.15, 0.54], "S 46": [0.0, 0.08, 0.45], "F 47": [1.24, -2.15, 6.04]}}, "run_times": ["r²SCAN relaxation in VASP (48 atoms): 498 s on 16 vCPUs (AMD EPYC).", "single point in VASP (r²SCAN), 8 runs (46 to 48 atoms): 112 to 784 s each on 16 vCPUs (AMD EPYC, Intel Xeon).", "single points of a free atom or molecule in VASP, in several spin states (r²SCAN), 5 runs (2 atoms): 297 to 448 s each on 16 vCPUs (AMD EPYC, Intel Xeon).", "a leg of a r²SCAN trajectory in VASP, 17 runs (48 atoms): 747 to 4,646 s each on 16 vCPUs (AMD EPYC, Intel Xeon).", "PBEsol relaxation in VASP (48 atoms): 151 s on 16 vCPUs (Intel Xeon).", "a leg of a PBEsol trajectory in VASP, 6 runs (48 atoms): 326 to 4,590 s each on 16 vCPUs (AMD EPYC, Intel Xeon).", "single point in VASP (PBEsol), 2 runs (46 atoms): 169 to 241 s each on 16 vCPUs (AMD EPYC, Intel Xeon).", "single points of a free atom or molecule in VASP, in several spin states (PBEsol), 2 runs (2 atoms): 126 to 287 s each on 16 vCPUs (AMD EPYC, Intel Xeon).", "RPBE relaxation in VASP (48 atoms): 265 s on 16 vCPUs (AMD EPYC).", "a leg of a RPBE trajectory in VASP, 6 runs (48 atoms): 726 to 4,525 s each on 16 vCPUs (AMD EPYC, Intel Xeon).", "single point in VASP (RPBE), 3 runs (46 atoms): 247 to 306 s each on 16 vCPUs (Intel Xeon).", "single points of a free atom or molecule in VASP, in several spin states (RPBE), 3 runs (2 atoms): 162 to 185 s each on 16 vCPUs (AMD EPYC, Intel Xeon).", "single points in VASP (r²SCAN, r²SCAN+rVV10, PBEsol, RPBE), 2 runs (46 to 48 atoms): 111 to 371 s each on 16 vCPUs (AMD EPYC).", "single points of a free atom or molecule in VASP, in several spin states (r²SCAN, r²SCAN+rVV10, PBEsol, RPBE) (2 atoms): 253 s on 16 vCPUs (AMD EPYC).", "r²SCAN single point in VASP, with Bader's charges by critic2 (48 atoms): 163 s on 16 vCPUs (AMD EPYC).", "single points in VASP (r²SCAN, HSE06), 2 runs (46 to 48 atoms): 647 to 755 s each on 16 vCPUs (AMD EPYC, Intel Xeon).", "single points of a free atom or molecule in VASP, in several spin states (r²SCAN, HSE06) (2 atoms): 344 s on 16 vCPUs (AMD EPYC)."]}